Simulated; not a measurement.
{"material": "amorphous Ga₀.₆Y₀.₄O₀.₉₁N₀.₃₉ on InGaAs₂", "family": "amorphous insulators on silicon, germanium and other cubic channels", "design": {"channel": "InGaAs2", "host": "Ga", "guest": "Y", "share": 0.4, "nitrogen": 0.3}, "what": "one cell of amorphous Ga₀.₆Y₀.₄O₀.₉₁N₀.₃₉", "formula": "Ga30Y20N20O45", "method": "Quenched from the melt with the learned potential PET-MAD, which also gave the vibrations, and relaxed with its cell in r²SCAN (our DFT code). The gap with vibrations is from one snapshot, so its difference from the gap at rest is noisy. A gap is at Γ. It passes over one filled level for every 20 anions, and up to as many empty ones that are spread over fewer than ten atoms. The optical permittivity is from r²SCAN in VASP.", "check_against_measurements": {"summary": "This method failed its check, against internal photoemission from one group on 12 channels and photoemission from seven groups on silicon. Between channels, a change in the insulator's conduction edge over the channel's valence edge was 0.68 eV off (root mean square), where 0.5 was allowed and predicting no change gives 0.70. A change of insulator was 0.69 eV off for electrons, against 0.64, and 0.87 for holes, against 0.92. Without silica, both were about twice as far off as predicting no change. Against internal photoemission, the conduction edges of insulators other than silica lay 0.5 eV too low on silicon, on average, and 0.5 eV too high on germanium. Barriers for holes were 0.7 eV too high on average, and Al₂O₃'s and HfO₂'s on silicon 0.9 to 2.3 eV too high. Nine of the alloy channels weren't compared, SiGe among them. The channel's gap, which the barrier for electrons subtracts, is unchecked, as are the density, the permittivity and the bonds.", "properties": {}}, "caveats": ["By our own rule, a cell is partly crystallised if its cations' strongest Bragg peak is over half a perfect crystal's. Glassy ones have 0.15 to 0.4 of it, and some lie between.", "The hybrid's gaps of these glasses can miss those of real films by about 2 eV either way. Silica's is 9.9 eV against a measured 8.9 (Afanas'ev and Stesmans, 2000)."], "quench_ps": 13.8, "partly_crystallised": false, "density_g_cm3": 4.939, "optical_permittivity_zz": 4.041, "gap_ev": {"r2scan": 2.302, "hse06": 3.199, "dielectric_dependent_pbe0": 3.903, "dielectric_dependent_pbe0_with_vibrations": 3.688}, "cations": {"Ga": {"anions_around": 3.933, "median_bond_angstrom": 1.891}, "Y": {"anions_around": 6.1, "median_bond_angstrom": 2.317}}, "largest_force_left_ev_angstrom": 0.034, "structure_from_learned_potential": {"lattice_angstrom": [[11.802, 0.0, 0.0], [0.0, 11.802, 0.0], [0.0, 0.0, 11.802]], "sites_fractional": [["N", 0.062, 0.4661, 0.6899], ["Y", 0.7944, 0.95, 0.1048], ["Y", 0.2794, 0.9591, 0.8948], ["O", 0.7315, 0.5741, 0.9627], ["Y", 0.4159, 0.9465, 0.5603], ["N", 0.3829, 0.8973, 0.3694], ["Y", 0.5173, 0.006, 0.0712], ["Ga", 0.2498, 0.2579, 0.978], ["O", 0.2084, 0.474, 0.2364], ["N", 0.366, 0.2963, 0.3396], ["N", 0.6929, 0.3544, 0.5428], ["O", 0.5885, 0.3322, 0.0093], ["O", 0.8081, 0.1399, 0.3841], ["O", 0.2875, 0.7686, 0.8575], ["N", 0.0175, 0.9005, 0.0529], ["Y", 0.6652, 0.4315, 0.3634], ["Y", 0.7986, 0.2388, 0.1856], ["O", 0.1893, 0.1136, 0.9984], ["O", 0.924, 0.0943, 0.1575], ["Y", 0.1271, 0.5927, 0.5533], ["Ga", 0.9852, 0.5466, 0.8004], ["Ga", 0.1051, 0.875, 0.1835], ["Ga", 0.3239, 0.7612, 0.1184], ["Y", 0.2564, 0.394, 0.711], ["Ga", 0.011, 0.3114, 0.6834], ["O", 0.8391, 0.2959, 0.0233], ["Ga", 0.8593, 0.7718, 0.5973], ["Ga", 0.9133, 0.5219, 0.3038], ["Ga", 0.3178, 0.5063, 0.0104], ["Y", 0.8609, 0.4972, 0.5685], ["N", 0.4703, 0.7259, 0.1697], ["O", 0.806, 0.775, 0.8739], ["O", 0.8293, 0.8663, 0.4718], ["O", 0.8228, 0.5248, 0.7539], ["N", 0.349, 0.5976, 0.3888], ["Ga", 0.0575, 0.3511, 0.4324], ["O", 0.016, 0.5075, 0.4258], ["O", 0.3436, 0.9056, 0.0661], ["O", 0.6434, 0.8853, 0.9958], ["Y", 0.7456, 0.7605, 0.3329], ["N", 0.027, 0.6824, 0.8764], ["Ga", 0.3427, 0.2587, 0.489], ["N", 0.2383, 0.6359, 0.0574], ["O", 0.1518, 0.238, 0.69], ["Ga", 0.1454, 0.6117, 0.1897], ["N", 0.9431, 0.3103, 0.5382], ["N", 0.0496, 0.2808, 0.2905], ["O", 0.3063, 0.565, 0.6425], ["Y", 0.9968, 0.1093, 0.3379], ["Ga", 0.8032, 0.2345, 0.5194], ["Ga", 0.7082, 0.9034, 0.8515], ["Ga", 0.2989, 0.4412, 0.3603], ["N", 0.648, 0.9108, 0.2582], ["O", 0.34, 0.037, 0.7154], ["O", 0.6874, 0.0942, 0.1285], ["Ga", 0.0847, 0.3868, 0.1804], ["O", 0.3332, 0.3614, 0.0689], ["Ga", 0.8851, 0.9912, 0.5592], ["Ga", 0.973, 0.3188, 0.9487], ["O", 0.2527, 0.5231, 0.8607], ["O", 0.6345, 0.2692, 0.2822], ["Y", 0.3076, 0.0761, 0.3048], ["Y", 0.485, 0.3068, 0.1793], ["N", 0.0009, 0.5424, 0.1716], ["O", 0.565, 0.1786, 0.718], ["Ga", 0.2735, 0.7791, 0.3727], ["Ga", 0.6408, 0.0592, 0.6424], ["O", 0.7275, 0.698, 0.6434], ["O", 0.9389, 0.4715, 0.9335], ["O", 0.2061, 0.3894, 0.4926], ["O", 0.4142, 0.3233, 0.6101], ["O", 0.1073, 0.3273, 0.0298], ["Y", 0.9011, 0.6344, 0.0289], ["O", 0.5331, 0.4798, 0.2421], ["Ga", 0.4261, 0.1512, 0.7925], ["O", 0.5614, 0.0464, 0.5065], ["Y", 0.6255, 0.0852, 0.3309], ["O", 0.9091, 0.8926, 0.6816], ["O", 0.8198, 0.4024, 0.2739], ["Y", 0.9817, 0.8704, 0.8548], ["O", 0.1209, 0.9722, 0.7937], ["O", 0.4399, 0.0632, 0.9204], ["O", 0.4608, 0.5367, 0.9491], ["Y", 0.4033, 0.6456, 0.789], ["N", 0.1892, 0.757, 0.2419], ["Ga", 0.7377, 0.6468, 0.8052], ["O", 0.7995, 0.5852, 0.3989], ["N", 0.451, 0.7613, 0.6229], ["Ga", 0.5733, 0.3256, 0.646], ["N", 0.7949, 0.108, 0.63], ["Ga", 0.1785, 0.6646, 0.909], ["O", 0.7814, 0.7348, 0.1443], ["O", 0.5832, 0.4091, 0.7802], ["O", 0.2929, 0.1061, 0.4941], ["O", 0.8256, 0.0106, 0.8853], ["O", 0.5777, 0.7007, 0.3727], ["Ga", 0.4731, 0.6137, 0.2863], ["Ga", 0.3744, 0.6593, 0.5345], ["Ga", 0.8503, 0.1252, 0.7827], ["Ga", 0.5122, 0.8358, 0.2926], ["O", 0.9607, 0.6598, 0.5916], ["Ga", 0.4846, 0.3779, 0.9037], ["N", 0.9235, 0.2581, 0.8084], ["N", 0.3542, 0.2869, 0.8516], ["Y", 0.613, 0.6997, 0.0325], ["O", 0.2272, 0.7539, 0.5184], ["O", 0.4614, 0.1124, 0.2124], ["Y", 0.161, 0.0671, 0.6416], ["Y", 0.7408, 0.3982, 0.9038], ["Ga", 0.5956, 0.7808, 0.6736], ["O", 0.0238, 0.0412, 0.5123], ["N", 0.138, 0.0202, 0.2383], ["Ga", 0.069, 0.0594, 0.0912], ["N", 0.6216, 0.9271, 0.7243], ["O", 0.5868, 0.6993, 0.8243]]}, "structure_after_r2scan": {"lattice_angstrom": [[11.82, -0.293, 0.139], [-0.293, 11.738, -0.066], [0.139, -0.066, 11.81]], "sites_fractional": [["N", 0.0674, 0.4683, 0.6931], ["Y", 0.7855, 0.9469, 0.1124], ["Y", 0.2758, 0.9601, 0.899], ["O", 0.7295, 0.5692, 0.9618], ["Y", 0.4102, 0.9361, 0.5604], ["N", 0.3911, 0.8938, 0.366], ["Y", 0.5179, 0.0125, 0.0636], ["Ga", 0.246, 0.2609, 0.977], ["O", 0.2043, 0.4747, 0.235], ["N", 0.3586, 0.2985, 0.3382], ["N", 0.6916, 0.3545, 0.5396], ["O", 0.5804, 0.3291, 0.0037], ["O", 0.8021, 0.1421, 0.3837], ["O", 0.2929, 0.772, 0.8566], ["N", 0.0284, 0.8929, 0.0517], ["Y", 0.6604, 0.4333, 0.3628], ["Y", 0.802, 0.2379, 0.1913], ["O", 0.1873, 0.1146, 0.0018], ["O", 0.9213, 0.0882, 0.1597], ["Y", 0.1318, 0.5926, 0.5549], ["Ga", 0.9851, 0.547, 0.8002], ["Ga", 0.1104, 0.8718, 0.1836], ["Ga", 0.3268, 0.7637, 0.1202], ["Y", 0.2565, 0.3937, 0.7073], ["Ga", 0.0099, 0.3134, 0.679], ["O", 0.8339, 0.2917, 0.0242], ["Ga", 0.8698, 0.7722, 0.5981], ["Ga", 0.9117, 0.527, 0.3031], ["Ga", 0.3167, 0.5088, 0.0105], ["Y", 0.8578, 0.4996, 0.5667], ["N", 0.4709, 0.7262, 0.1677], ["O", 0.8064, 0.7718, 0.8764], ["O", 0.838, 0.8639, 0.4735], ["O", 0.8238, 0.5218, 0.7533], ["N", 0.3462, 0.6008, 0.3854], ["Ga", 0.0489, 0.36, 0.4284], ["O", 0.0112, 0.5168, 0.4235], ["O", 0.3415, 0.911, 0.0728], ["O", 0.639, 0.8819, 0.9989], ["Y", 0.7486, 0.7595, 0.3359], ["N", 0.0305, 0.6838, 0.8769], ["Ga", 0.3577, 0.2472, 0.4828], ["N", 0.2392, 0.6378, 0.056], ["O", 0.1475, 0.2377, 0.6795], ["Ga", 0.1457, 0.6121, 0.1886], ["N", 0.9381, 0.316, 0.5384], ["N", 0.0317, 0.286, 0.2873], ["O", 0.3132, 0.5638, 0.6414], ["Y", 0.9926, 0.1102, 0.339], ["Ga", 0.7989, 0.2347, 0.5203], ["Ga", 0.7135, 0.899, 0.8568], ["Ga", 0.2888, 0.4396, 0.3605], ["N", 0.6598, 0.9122, 0.2675], ["O", 0.3397, 0.0359, 0.7142], ["O", 0.6839, 0.0935, 0.1297], ["Ga", 0.0776, 0.3891, 0.1764], ["O", 0.3324, 0.364, 0.0686], ["Ga", 0.8833, 0.9942, 0.563], ["Ga", 0.9689, 0.3201, 0.9476], ["O", 0.2563, 0.523, 0.8605], ["O", 0.6301, 0.2693, 0.2807], ["Y", 0.3079, 0.0584, 0.3016], ["Y", 0.4831, 0.3046, 0.1766], ["N", 0.9993, 0.5448, 0.1689], ["O", 0.5651, 0.1811, 0.7204], ["Ga", 0.2812, 0.7687, 0.3727], ["Ga", 0.6377, 0.0579, 0.6493], ["O", 0.734, 0.6961, 0.6441], ["O", 0.934, 0.4715, 0.934], ["O", 0.1926, 0.4079, 0.4891], ["O", 0.4161, 0.32, 0.606], ["O", 0.1037, 0.3301, 0.0258], ["Y", 0.9, 0.6356, 0.0301], ["O", 0.5345, 0.4795, 0.238], ["Ga", 0.4223, 0.1548, 0.7914], ["O", 0.5606, 0.0415, 0.5138], ["Y", 0.6196, 0.0853, 0.3334], ["O", 0.9146, 0.8982, 0.6833], ["O", 0.8131, 0.4081, 0.2704], ["Y", 0.9834, 0.8698, 0.858], ["O", 0.1239, 0.9737, 0.7958], ["O", 0.4357, 0.0692, 0.9199], ["O", 0.4631, 0.542, 0.9521], ["Y", 0.406, 0.6485, 0.7887], ["N", 0.1914, 0.7576, 0.2453], ["Ga", 0.7376, 0.6408, 0.8045], ["O", 0.7982, 0.5881, 0.4015], ["N", 0.4633, 0.759, 0.6204], ["Ga", 0.5742, 0.3265, 0.6469], ["N", 0.7934, 0.1089, 0.632], ["Ga", 0.1802, 0.6641, 0.9087], ["O", 0.7797, 0.7349, 0.1451], ["O", 0.5833, 0.4145, 0.7791], ["O", 0.2983, 0.0964, 0.4908], ["O", 0.8315, 0.0096, 0.8904], ["O", 0.5781, 0.696, 0.3691], ["Ga", 0.4719, 0.6108, 0.2805], ["Ga", 0.3832, 0.657, 0.5321], ["Ga", 0.8508, 0.1219, 0.7835], ["Ga", 0.5204, 0.8335, 0.291], ["O", 0.9679, 0.6622, 0.5971], ["Ga", 0.4812, 0.3829, 0.9023], ["N", 0.9244, 0.2585, 0.8072], ["N", 0.3503, 0.289, 0.8483], ["Y", 0.6105, 0.6914, 0.0288], ["O", 0.2422, 0.7588, 0.5249], ["O", 0.4602, 0.1107, 0.2109], ["Y", 0.1614, 0.0647, 0.6407], ["Y", 0.7394, 0.392, 0.9048], ["Ga", 0.6056, 0.781, 0.6736], ["O", 0.0227, 0.0505, 0.5133], ["N", 0.1325, 0.0201, 0.2415], ["Ga", 0.0661, 0.0549, 0.0941], ["N", 0.6288, 0.926, 0.7331], ["O", 0.5904, 0.6964, 0.8229]]}, "run_times": ["r²SCAN and HSE06 on the channel's crystal in our DFT code (8 atoms): 279 s on 16 vCPUs (AMD EPYC).", "melt, quench and vibrations of the glass with PET-MAD, 6 runs (115 atoms): 2,278 to 2,410 s each on 4 vCPUs (AMD EPYC).", "r²SCAN relaxation of the glass in our DFT code, 6 runs (115 atoms): 124 to 442 s each on 16 vCPUs (AMD EPYC, Intel Xeon).", "levels of the glass in our DFT code, once with HSE06 and twice with dielectric-dependent PBE0, 6 runs (115 atoms): 286 to 561 s each on 16 vCPUs (AMD EPYC, Intel Xeon).", "melt and quench of the insulator on the channel with PET-MAD, 10 runs (260 atoms): 672 to 1,534 s each on 16 vCPUs (AMD EPYC, Intel Xeon).", "r²SCAN relaxation of the stack in our DFT code, 10 runs (260 atoms): 292 to 2,366 s each on 16 vCPUs (AMD EPYC, Intel Xeon)."]}